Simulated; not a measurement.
{"formula": "Pd5Cu5Au2", "space_group": "C2/m", "property": "relaxed structure and formation energy", "method": {"name": "r²SCAN", "program": "dft", "known_error": "On alloys and other crystals with few anions or none in our tests, it missed measured formation enthalpies by 0.05 eV per atom and volumes by 1.5% on average. Its competing phases and elements may have used any of our builds. Put on one zero, their energies agreed within 0.13 meV per atom in nine of ten, but about one magnetic run in fifty ended in another state."}, "notes": ["A learned potential took the relaxation's first steps, and DFT finished it. No distortion of lower symmetry was looked for, except any that an order of spins or orbitals brings, so the crystal may be unstable against one.", "The values with spin–orbit coupling rest on a further run, with no atom moved. All the others leave it out.", "The hull is built from a list of measured and predicted phases of these elements, in the same method. Most of those were relaxed by a learned potential and then loosely by DFT, which in a few left the potential's cell as it was.", "In our tests the cohesive energies of 22 transition metals missed by 0.4 eV per atom on average, and a compound carries its elements' errors in proportion.", "The states at the Fermi level are averaged over about 0.1 eV.", "A label such as Pd1 counts that element's sites, in the structure's order.", "The formation energy is relative to fcc Pd (ferromagnetic in r²SCAN, unlike the real metal; the moments lower that metal by about 10 meV per Pd atom), fcc Cu and fcc Au.", "Our list of phases has no other structure of this formula, so none was compared."], "values": {"formation_energy_eV_per_atom": -0.104, "energy_above_hull_meV_per_atom": 33, "cohesive_energy_eV_per_atom": 4.01, "band_gap_eV": 0.0, "states_at_fermi_level_per_eV_per_atom": 0.38, "unenhanced_sommerfeld_coefficient_mJ_per_K2_per_mol_of_atoms": 0.89, "density_g_per_cm3": 12.28, "volume_Å3_per_atom": 14.02, "magnetic_order": "none", "formation_energy_with_spin_orbit_eV_per_atom": -0.109, "band_gap_with_spin_orbit_eV": 0.0, "states_at_fermi_level_with_spin_orbit_per_eV_per_atom": 0.39, "dimensions_of_bonding": 3, "is_polar": false, "nearest_neighbours_Å": {"Pd–Cu": 2.62, "Cu–Au": 2.66}, "neighbours": {"Pd1": "8 Cu (4 at 2.67 and 4 at 2.69 Å), 2 Pd at 2.69 Å and 2 Au at 2.71 Å [cuboctahedron]", "Pd2": "5 Cu (2 at 2.66, 2 at 2.67 and 1 at 2.79 Å), 5 Pd (2 at 2.73, 2 at 2.75 and 1 at 2.78 Å) and 2 Au at 2.73 and 2.80 Å [cuboctahedron]", "Pd3": "6 Cu at 2.62 to 2.84 Å, 4 Pd (1 at 2.69, 2 at 2.75 and 1 at 2.78 Å) and 2 Au at 2.73 Å [cuboctahedron]", "Cu1": "6 Pd (4 at 2.66 and 2 at 2.84 Å), 4 Au at 2.70 Å and 2 Cu at 2.79 Å [cuboctahedron]", "Cu2": "5 Pd (2 at 2.62, 2 at 2.69 and 1 at 2.74 Å), 3 Au (2 at 2.66 and 1 at 2.75 Å) and 4 Cu (2 at 2.68, 1 at 2.72 and 1 at 2.79 Å) [cuboctahedron]", "Cu3": "7 Pd (2 at 2.64, 4 at 2.67 and 1 at 2.79 Å), 2 Au at 2.69 Å and 3 Cu (1 at 2.72 and 2 at 2.79 Å) [cuboctahedron]", "Au": "7 Cu at 2.66 to 2.75 Å and 5 Pd (1 at 2.71, 3 at 2.73 and 1 at 2.80 Å) [cuboctahedron]"}, "shortest_distances_of_other_pairs_Å": {"Au–Au": 3.68}, "lowest_mixture_of_other_formulas": [{"formula": "Pd5Cu6Au", "space_group": "Cmmm", "share_of_atoms": 0.75, "formation_energy_eV_per_atom": -0.139, "structure_is_from": "OQMD"}, {"formula": "Pd3Cu2Au3", "space_group": "Immm", "share_of_atoms": 0.167, "formation_energy_eV_per_atom": -0.138, "structure_is_from": "OQMD"}, {"formula": "PdAu", "space_group": "I4_1/amd", "share_of_atoms": 0.083, "formation_energy_eV_per_atom": -0.111, "structure_is_from": "our own calculations"}], "energy_above_that_mixture_meV_per_atom": 33}, "structure": {"cell": {"a": 11.741, "b": 3.678, "c": 8.706, "beta": 116.52}, "sites": [["Pd", "2a", 0, 0, 0], ["Pd", "4i", 0.163, 0, 0.4964], ["Pd", "4i", 0.2441, 0, 0.2417], ["Cu", "2d", 0, 0.5, 0.5], ["Cu", "4i", 0.3328, 0, 0.9987], ["Cu", "4i", 0.4145, 0, 0.7514], ["Au", "4i", 0.0824, 0, 0.7541]], "relaxed_in": "r²SCAN", "before_relaxation": {"source": "a calculated one from the Alexandria database", "space_group": "C2/m", "cell": {"a": 11.893, "b": 3.707, "c": 8.835, "beta": 116.26}, "sites": [["Pd", "2a", 0, 0, 0], ["Pd", "4i", 0.1631, 0, 0.4967], ["Pd", "4i", 0.244, 0, 0.242], ["Cu", "2d", 0, 0.5, 0.5], ["Cu", "4i", 0.3325, 0, 0.9987], ["Cu", "4i", 0.4141, 0, 0.7512], ["Au", "4i", 0.0821, 0, 0.7536]]}}, "notes_on_the_results": {"notes": ["No lower state came from starting with parallel spins."]}, "run_times": {"relaxation_and_ground_state": ["The learned potential PET-MAD, first guess at the structure, which DFT may not use (12 atoms): 9 s on 4 vCPUs (AMD EPYC).", "r²SCAN single point, 2 runs (12 atoms): 11 s (240 k-points, light settings) and 20 s (54 k-points, spin-polarised) on 4 vCPUs (AMD EPYC).", "r²SCAN single point, 3 runs (12 atoms): from 9 s (240 k-points, spin-polarised, light settings) to 20 s (525 k-points) on 16 vCPUs (AMD EPYC), summing to 41 s.", "r²SCAN relaxation (12 atoms, 240 k-points, 4 steps): 13 s on 16 vCPUs (AMD EPYC).", "r²SCAN single point with band energies (12 atoms, 288 k-points, bands at 314 k-points): 30 s on 16 vCPUs (AMD EPYC).", "r²SCAN single point with density of states (12 atoms, 108 k-points, 864-point k-mesh for the density of states): 15 s on 16 vCPUs (AMD EPYC).", "r²SCAN+SOC single point with density of states (12 atoms, 108 k-points, 864-point k-mesh for the density of states): 72 s on 16 vCPUs (Intel Xeon).", "Together these used 48 vCPU-minutes."]}}